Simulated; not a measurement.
{"formula": "BaPoS3", "space_group": "Pnma", "property": "relaxed structure and formation energy", "method": {"name": "r²SCAN+rVV10", "program": "our DFT code", "known_error": "On compounds with a large volume per atom in our tests, it missed measured formation enthalpies by 0.06 eV per atom and volumes by 1.7% on average."}, "notes": ["A learned potential took the relaxation's first steps, and DFT finished it. No distortion of lower symmetry was looked for, except any that an order of spins or orbitals brings, so the crystal may be unstable against one.", "The values with spin–orbit coupling rest on a further run, with no atom moved. All the others leave it out. In our tests on six compounds, our DFT code and VASP differed by 0.01 eV per atom on average in the coupling's effect on the formation energy.", "The hull is built from a list of measured and predicted phases of these elements, in the same method. Most of those were relaxed by a learned potential and then loosely by DFT, which in a few left the potential's cell as it was.", "Without spin–orbit coupling, which lowers free atoms of Tl, Pb, Bi and Po, the cohesive energy is too high.", "The density takes Po's mass number as 209.", "A label such as S1 counts that element's sites, in the structure's order.", "Our list of phases has no other structure of this formula, so none was compared.", "Nearly all the compounds of Po from which the hull is built are copies of like elements' compounds, so a missing competing phase is likelier than usual.", "Polonium has no stable isotope, so this crystal is radioactive.", "Without spin–orbit coupling, the gap in r²SCAN+rVV10 of a compound of Pb, Bi or Po can be far wider than the real one, as it is in PbTe and Bi₂Te₃.", "With spin–orbit coupling a gap in r²SCAN+rVV10 is usually too narrow, so it needn't be nearer the real one than the gap without."], "structure": {"cell": {"a": 7.205, "b": 7.036, "c": 11.205}, "sites": [["Ba", "4c", 0.245, 0.25, 0.0888], ["Po", "4c", 0.4443, 0.25, 0.7516], ["S", "4c", 0.1293, 0.25, 0.5584], ["S", "8d", 0.1311, 0.5126, 0.8436]], "relaxed_in": "r²SCAN+rVV10", "before_relaxation": {"source": "a guess, made by putting other elements into another crystal's structure, with its cell estimated from like compounds, by learned potentials and a fit to DFT's volumes", "space_group": "Pnma", "cell": {"a": 7.392, "b": 7.092, "c": 11.241}, "sites": [["Ba", "4c", 0.2443, 0.25, 0.0884], ["Po", "4c", 0.4464, 0.25, 0.7516], ["S", "4c", 0.1222, 0.25, 0.5587], ["S", "8d", 0.1252, 0.5106, 0.843]]}}, "values": {"formation_energy_eV_per_atom": -1.083, "energy_above_hull_meV_per_atom": 0, "cohesive_energy_eV_per_atom": 3.86, "band_gap_eV": 2.39, "gap_is_direct": false, "least_direct_gap_eV": 2.5, "density_g_per_cm3": 5.17, "volume_Å3_per_atom": 28.4, "magnetic_order": "none", "formation_energy_with_spin_orbit_eV_per_atom": -1.01, "band_gap_with_spin_orbit_eV": 1.71, "least_direct_gap_with_spin_orbit_eV": 1.82, "dimensions_of_bonding": 3, "is_polar": false, "nearest_neighbours_Å": {"Po–S": 2.51, "Ba–S": 3.22}, "neighbours": {"Ba": "9 S at 3.22 to 3.65 Å", "Po": "6 S (3 at 2.51 to 2.52 and 3 at 3.09 to 3.14 Å) [PoS₆ octahedron, uneven bonds, angles 73 to 96°]", "S1": "2 Po at 2.51 and 3.14 Å and 3 Ba (1 at 3.22 and 2 at 3.65 Å)", "S2": "2 Po at 2.52 and 3.09 Å and 3 Ba (1 at 3.27, 1 at 3.41 and 1 at 3.43 Å)"}, "shortest_distances_of_other_pairs_Å": {"Po–Po": 3.6}, "lowest_mixture_of_other_formulas": [{"formula": "BaS3", "space_group": "P-42_1m", "share_of_atoms": 0.8, "formation_energy_eV_per_atom": -1.321, "structure_is_from": "the Materials Project"}, {"formula": "Po", "space_group": "P3_221", "share_of_atoms": 0.2, "formation_energy_eV_per_atom": -0.024, "lies_below_the_elements_reference": true, "structure_is_by_analogy": true}], "energy_above_that_mixture_meV_per_atom": -21}, "notes_on_the_results": {"notes": ["Through its 9 S, Ba shares faces with 3 Po, edges with 6 Ba and 3 Po, and corners with 6 Ba and 3 Po. Through its 6 S, Po shares faces with 3 Ba and 2 Po, edges with 3 Ba, and corners with 3 Ba.", "The formation energy is relative to bcc Ba, simple cubic Po and orthorhombic S₈.", "The relaxed crystal is itself among the listed phases, one built by analogy with a form of BaTeS₃.", "No moments survive from a start with parallel spins.", "The band gap is indirect, from a point near k = (0.42, 0.25, 0) to a point near k = (0.19, 0, 0.43). The least direct gap lies at Γ. Here k is in the reciprocal axes of the conventional cell."]}, "run_times": {"relaxation_and_ground_state": ["The learned potential PET-MAD, first guess at the structure, which DFT may not use (20 atoms): 10 s on 4 vCPUs (AMD EPYC).", "Our DFT code, r²SCAN+rVV10 single point, 2 runs (20 atoms, 18 k-points): 44 s and 3.7 min (spin-polarised) on 4 vCPUs (Intel Xeon).", "Our DFT code, r²SCAN+rVV10 single point (20 atoms, 90 k-points): 10 s on 16 vCPUs (AMD EPYC).", "Our DFT code, r²SCAN+rVV10 relaxation (20 atoms, 18 k-points, 8 steps): 1.9 min on 16 vCPUs (Intel Xeon).", "Our DFT code, r²SCAN+rVV10 single point with band energies, 3 runs (20 atoms, 18 k-points): from 12 s (bands at 43 k-points) to 28 s (bands at 21 k-points) on 16 vCPUs, summing to 59 s.", "Our DFT code, r²SCAN+rVV10+SOC single point with band energies, 2 runs (20 atoms, 18 k-points): 2.3 min (bands at 13 k-points) and 16 min (with a search for the band edges over many further k-points) on 16 vCPUs.", "Together these used 6.1 vCPU-hours."]}}